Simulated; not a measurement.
{"formula": "La5Ni2Au", "space_group": "I4/mcm", "property": "Bader charges", "method": {"name": "r²SCAN, with Bader's analysis of the density", "program": "our DFT code", "known_error": "In our tests on over 100 crystals, our DFT code's and VASP's mean charges of an element differed by 0.01 e in the median, and by about 0.3 e at most, in perchlorates, where our DFT code's match a calculation with all the electrons."}, "notes": ["A Bader charge is not an oxidation state: in a salt it's usually smaller, and in an alloy it also counts how the atoms share the space.", "Our own script averages the atoms' charges, and gives any maximum of the density on a bond between two like atoms of a non-metal or metalloid to those atoms.", "Electrons between the atoms, as in an electride, count as an atom's unless the density has a maximum there.", "The values leave out spin–orbit coupling."], "caution": "The crystal's structure or ground state is in some doubt; see the notes after the results.", "structure": {"cell": {"a": 8.047, "c": 13.295}, "sites": [["La", "4c", 0, 0, 0], ["La", "16l", 0.1607, 0.6607, 0.139], ["Ni", "8h", 0.382, 0.882, 0], ["Au", "4a", 0, 0, 0.25]], "relaxed_in": "r²SCAN", "starting_structure": "a calculated one from the Alexandria database"}, "values": {"mean_charges_e": {"La": 0.97, "Ni": -1.45, "Au": -1.94}, "mean_basin_volumes_Å3": {"La": 26.4, "Ni": 23.7, "Au": 35.8}}, "ground_state": {"method": "r²SCAN", "program": "our DFT code", "energy_above_hull_meV_per_atom": 23, "magnetic_order": "ferromagnetic"}, "notes_on_the_results": {"notes": ["The remaining notes are on the crystal's structure and ground state.", "DFT often gives a metal weak moments that the real one lacks, so this one's may not be real."]}, "run_times": {"this_property": ["Our DFT code, r²SCAN single point with Bader charges (16 atoms, 200 k-points, spin-polarised): 1.8 min on 16 vCPUs (Intel Xeon)."]}}